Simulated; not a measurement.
{"formula": "As2O3", "space_group": "P2_1/c", "property": "lattice thermal conductivity", "of": {"temperature_K": 600}, "method": {"name": "the phonons' Boltzmann equation with three-phonon, four-phonon and isotope scattering, and wave-like tunnelling between branches, on forces from r²SCAN+rVV10", "program": "The DFT code, phono3py 4.13 and FourPhonon 1.3, with our own scripts for the force constants", "known_error": "In our tests near 300 K, some in PBEsol, crystals that were too anharmonic for this method or had imaginary modes came out at 0.3 to 4 times the measured value."}, "notes": ["An element's sites are numbered in the order in which the structure lists them.", "Wavevectors q are in the reciprocal axes of the conventional cell.", "The remaining notes are on the crystal's structure and ground state.", "A real form can lie above another if it is made at high pressure or temperature. DFT can also misrank two forms, as r²SCAN puts rutile above anatase, and hcp Co above bcc.", "The gap in r²SCAN+rVV10 is typically 20 to 30% too narrow, by our tests."], "caution": "Some of these results are doubtful; see the notes after them.", "structure": {"cell": {"a": 8.027, "b": 4.553, "c": 10.67, "beta": 124.91}, "sites": [["As", "4e", 0.0542, 0.2282, 0.3755], ["As", "4e", 0.4208, 0.673, 0.3057], ["O", "4e", 0.0958, 0.611, 0.8145], ["O", "4e", 0.1675, 0.6377, 0.1314], ["O", "4e", 0.4606, 0.0525, 0.2865]], "relaxed_in": "r²SCAN+rVV10", "starting_structure": "a measured one from the Crystallography Open Database"}, "values": {"conductivity_W_per_m_K": null}, "ground_state": {"method": "r²SCAN+rVV10", "program": "dft", "energy_above_hull_meV_per_atom": 7, "magnetic_order": "none"}, "notes_on_the_results": {"notes": ["The conductivity isn't settled, since at 600 K the calculated widths of its phonons are on average 25.0% of their frequencies, counting none as over 100%, and we trust this perturbation theory only up to 8%. Without four-phonon scattering, whose calculated rates are unsure once they are so high, the mean width would be 6.5%. The fitted force constants give no imaginary phonon.", "Much of the heat would pass by tunnelling between modes, which this method overestimates in a crystal of weakly bound layers, chains or molecules. The solution itself came to 0.82 W/(m K), as a mean over directions. That and the figures below may be far off, and count as no values. In our tests, crystals that were too anharmonic mostly came out at 0.4 to 0.9 times their measured conductivities, but CuI at 4 times. The force constants were fitted to the forces in 70 randomly displaced supercells, with Born charges found by perturbation theory with r²SCAN.", "By direction, the solution came to 0.99 W/(m K) along a, 0.98 along b and 0.64 along c, and its principal values are 0.49, 0.98 and 0.99. The lowest lies 2° from the normal to a and b. The lowest isn't settled, since much of it is tunnelling between modes, which this method overestimates across weakly bound layers or chains.", "The heat capacity is 2.39 MJ/(m³ K). In displacements as large as classical thermal motion's, the cubic forces are 21% of the harmonic ones. The strongest bonds set that figure, which says little of a loosely held atom. Over all the modes, most of which carry little heat, the phonons' widths are on average 25.0% of their frequencies, and would be 6.5% without four-phonon scattering. Four-phonon collisions make 60% of the scattering of those that carry the heat.", "Half of the heat is carried by phonons below 224 cm⁻¹, and nine tenths below 724, in a spectrum that reaches 835 and whose widest gap runs from 358 to 451. Half is carried by free paths of over 0.30 nm, in modes that hold 9.8% of the heat capacity. Half is carried by phonons that are faster than 1.6 km/s, and half by those that live longer than 0.19 ps. These medians follow whichever modes still carry the heat, so more scattering can raise them.", "By frequency, in steps of 100 cm⁻¹ from zero, the shares of the heat are 41, 8, 11, 5, 4, 8, 9 and 13%, with 1% above 800. By branch, counted from the lowest at each wavevector, the first 6 carry 4, 4, 6, 3, 3 and 4%, and the other 54 together 77%.", "These are the 8 modes with the largest shares of the heat on this mesh of 385 wavevectors, each with its number of equivalent wavevectors, its frequency, speed and lifetime, and their joint share: branch 2 at q = (0, 1/11, 0), ×2, 15 cm⁻¹, 2.3 km/s, 3.7 ps, 1.4%; branch 3 at q = (0, 0, 1/5), ×2, 17 cm⁻¹, 2.4 km/s, 1.9 ps, 0.8%; branch 3 at q = (0, 1/11, 0), ×2, 26 cm⁻¹, 3.8 km/s, 0.73 ps, 0.8%; branch 3 at q = (1/7, 0, −1/5), ×2, 22 cm⁻¹, 3.4 km/s, 0.91 ps, 0.7%; branch 1 at q = (0, 1/11, 0), ×2, 11 cm⁻¹, 1.5 km/s, 4.0 ps, 0.7%; branch 4 at q = (1/7, 1/11, −1/5), ×4, 34 cm⁻¹, 3.4 km/s, 0.45 ps, 0.6%; branch 54 at q = (1/7, 1/11, 1/5), ×4, 687 cm⁻¹, 8.6 km/s, 0.12 ps, 0.6%; branch 56 at q = (1/7, 1/11, 0), ×4, 749 cm⁻¹, 8.3 km/s, 0.12 ps, 0.6%. The modes nearest Γ also stand for the longer waves that the mesh misses, so their shares, and those of the lowest frequencies, depend on the mesh. The four-phonon rates are sampled at random, so the lifetime and share of a mode that is scattered mostly that way can be far off.", "It would be 65% higher without four-phonon scattering, the same with one isotope of each element, and the same by relaxation times, which treat every collision as resisting the flow. Tunnelling between modes gives 79% of it, or 0.65 W/(m K), which is left out of the shares of the heat above. In grains of 100 nm, whose walls scatter every phonon, it is 0.82 W/(m K), or 100% as much. Of the heat in those grains, tunnelling aside, half is carried below 225 cm⁻¹ and nine tenths below 724, and the lowest three branches carry 13%. Tunnelling isn't calculated again for the mean values without four-phonon scattering, with one isotope of each element and in grains, but is held at 0.65 W/(m K).", "By the fitted force constants, the lowest optical mode at Γ is 26 cm⁻¹, with 52% of its kinetic energy on O (39% on O1) and 48% on As (25% on As1 and 23% on As2); and the lowest mode of the waves that double the cell, at q = (0, 0, 1/2), is 20 cm⁻¹, moving the atoms mostly along b, with 71% of its kinetic energy on As (51% on As1 and 21% on As2) and 29% on O (22% on O1). Under 40 cm⁻¹ the fit can be off by tens of cm⁻¹, and can hide a weak instability.", "At 600 K its phonons are strongly damped. Heat then also shifts their frequencies, which is left out, and can change the value by a third or more.", "A separate calculation of its harmonic spectrum, by frozen waves, found no imaginary mode at its own wavevectors.", "The remaining notes are on the crystal's structure and ground state.", "The crystal lies 7 meV per atom above another structure of this formula, a measured one (COD 9009693) in space group P2_1/c too but with its atoms arranged differently."]}, "run_times": {"this_property": ["Drawing of randomly displaced supercells: 2 s on 4 vCPUs (AMD EPYC).", "r²SCAN+rVV10 single point, 74 runs: from 7 s (60 atoms, 3 k-points) to 29 s (100 atoms, 6 k-points) on 16 vCPUs (AMD EPYC), summing to 18 min.", "r²SCAN DFPT permittivity and Born charges with their ground state (20 atoms, 32 k-points, further k-points of its own for the field's response): 3 s on one H100 GPU.", "phono3py and FourPhonon, phonon Boltzmann transport with three-phonon scattering and randomly sampled four-phonon processes, after a fit of force constants to given forces (20 atoms, 385 three-phonon q-points): 5.5 min on 16 vCPUs (Intel Xeon).", "Together these used 6.3 vCPU-hours and 3 s of an H100."]}}